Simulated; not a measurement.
{"formula": "LuNi4Au", "space_group": "F-43m", "property": "surface energy and work function", "of": {"face": "(1 1 1)", "terminations": ["Au, with Ni at 0.49 Å beneath it as cut", "3 Ni, with Lu at 1.49 Å beneath it as cut"]}, "method": {"name": "r²SCAN on a slab", "program": "dft", "known_error": "In our r²SCAN tests on four faces of Fe and Ni, work functions were 0.25 to 1.0 eV too low, and Fe's mean surface energy matched measurement; other magnets' are untested."}, "notes": ["The slab was started in the crystal's magnetic order, and no other was tried at the face.", "The surface stress is rough: in our test on one face of a metal, it went from 0.8 to 1.9 N/m with the mesh and the thickness.", "The moments are sizes, for each element's outermost atoms, however deep those lie. Each is within a sphere whose radius is about 0.4 of its atom's shortest bond, so a change in that bond at the face changes the value by that alone.", "The cut breaks 29.5 Ni–Au (2.84 Å), 14.7 Lu–Ni (2.84 Å), 14.7 Ni–Ni (2.41 Å) and 4.9 Lu–Au (2.97 Å) bonds per nm², for the two new faces together.", "The slab's two sides differ, so its energy and stress are their means, and any pair of numbers is in the order of the terminations.", "The slab is bare and stoichiometric. A learned potential (PET-OMat) chose its cut and starting positions, from which r²SCAN relaxed it, with its middle held. A reconstruction may have been missed, and no other thickness was tried.", "The values leave out spin–orbit coupling."], "caution": "The crystal's structure or ground state is in some doubt; see the notes after the results.", "structure": {"cell": {"a": 6.855}, "sites": [["Lu", "4a", 0, 0, 0], ["Ni", "16e", 0.6242, 0.6242, 0.6242], ["Au", "4c", 0.25, 0.25, 0.25]], "relaxed_in": "r²SCAN", "starting_structure": "a calculated one from the Materials Project", "slab": {"atoms": 18, "thickness_A": 11.9, "surface_cell": {"a": 4.85, "b": 4.85, "gamma": 120.0}}}, "values": {"mean_surface_energy_J_per_m2": 1.92, "work_function_eV": [4.91, 4.81], "mean_tensile_surface_stress_averaged_over_directions_N_per_m": 1.1, "outer_atoms_move_out_from_slab_middle_A": [{"Au": -0.17}, {"Ni": -0.06}], "moment_within_spheres_of_topmost_atoms_μB": [{"Ni": 0.27}, {"Ni": 0.55}], "their_moment_within_spheres_in_the_crystal_μB": [{"Ni": 0.39}, {"Ni": 0.39}]}, "ground_state": {"method": "r²SCAN", "program": "dft", "energy_above_hull_meV_per_atom": 4, "magnetic_order": "ferromagnetic"}, "notes_on_the_results": {"notes": ["The remaining notes are on the crystal's structure and ground state.", "DFT often gives a metal weak moments that the real one lacks, so this one's may not be real."]}, "run_times": {"this_property": ["The learned potential PET-OMat, first guess at the structure, which DFT may not use (6 atoms): 9 s on 4 vCPUs (Intel Xeon).", "The learned potential PET-OMat, screening and relaxations of candidate slabs, 3 runs (at most 96 atoms): from 52 s (1 face) to 1.7 min (7 faces) on 16 vCPUs, summing to 3.5 min.", "r²SCAN relaxation in a fixed cell, 5 runs (spin-polarised, cell with vacuum): from 37 s (18 atoms, 64 k-points, 4 steps) to 2.4 min (30 atoms, 48 k-points, 4 steps) on 16 vCPUs (AMD EPYC), summing to 8.4 min.", "r²SCAN single point, 7 runs (spin-polarised): from 36 s (18 atoms, 144 k-points, cell with vacuum) to 3.4 min (30 atoms, 96 k-points, cell with vacuum) on 16 vCPUs (AMD EPYC), summing to 15 min.", "r²SCAN single point, 2 runs (6 atoms, spin-polarised): 2.0 min (2,736 k-points) and 2.2 min (2,448 k-points) on 4 vCPUs (AMD EPYC).", "Together these used 7.6 vCPU-hours.", "These runs were for 5 cuts of its faces together."]}}